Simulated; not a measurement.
{"formula": "HfCo2", "space_group": "R3m", "property": "relaxed structure and ground state", "method": {"name": "HSEsol", "program": "dft", "in_general": "The crystal is relaxed with density functional theory in a plane-wave PAW code, using HSEsol, a hybrid of PBEsol with a quarter of exact exchange at short range, with spin. DFT starts from a learned potential's guess (PET-MAD or PET-OMat) where that lies near the starting structure, and from the starting structure too where the guess goes far. A few collinear magnetic orders are tried wherever a moment survives, and the relaxation keeps the starting symmetry unless such an order lowers it. All this is at 0 K, for perfectly ordered crystals, without zero-point energy, spin–orbit coupling, a Hubbard U or long-range dispersion forces. Here r²SCAN relaxes each crystal first and searches its magnetic orders. HSEsol then relaxes it again on a coarser k-mesh, and its energy is corrected to the usual mesh by the change that r²SCAN shows between the two. In HSE06, where we tested it, that leaves an error of about 2 meV per atom in an insulator, and up to 20 in a metal. Where both functionals give a crystal no moments and a gap of over 0.15 eV, and r²SCAN shows that the coarser mesh displaces its structure, that is corrected in the same way.", "caveats": ["In a magnetic alloy or element, HSEsol has several states of the d orbitals, and one of lower symmetry may lie below this one. In our tests in HSE06 one did in four of eight such metals, by 0.04 to 0.21 eV per atom. Opposed spins can themselves lower the symmetry and reach such a state, so the difference between the two orders may be off by as much.", "The hcp Co that was compared keeps the crystal's symmetry. In our tests in HSE06, a state of its d orbitals with lower symmetry lay up to 0.11 eV per atom below that, though still above fcc Co.", "HSEsol keeps HSE06's screening length, which HSE06's authors chose partly by its agreement with 13 solids' measured band gaps."]}, "notes": ["In a magnetic alloy or element, HSEsol has several states of the d orbitals, and one of lower symmetry may lie below this one. In our tests in HSE06 one did in four of eight such metals, by 0.04 to 0.21 eV per atom. Opposed spins can themselves lower the symmetry and reach such a state, so the difference between the two orders may be off by as much.", "HSEsol began from r²SCAN's result, and ran on a coarser k-mesh. Its energy is corrected to the usual mesh by the change that r²SCAN shows between the two, which in a metal leaves it uncertain by 5 to 20 meV per atom.", "The hcp Co that was compared keeps the crystal's symmetry. In our tests in HSE06, a state of its d orbitals with lower symmetry lay up to 0.11 eV per atom below that, though still above fcc Co."], "structure": {"cell": {"a": 4.741, "c": 13.2}, "sites": [["Hf", "3a", 0, 0, 0], ["Hf", "3a", 0, 0, 0.229], ["Co", "3a", 0, 0, 0.6101], ["Co", "9b", 0.1679, 0.8321, 0.4448]], "relaxed_in": "HSEsol", "starting_structure": "a measured one from the Crystallography Open Database", "before_relaxation": {"space_group": "Fd-3m", "origin_choice": 2, "cell": {"a": 6.898}, "sites": [["Hf", "8a", 0.125, 0.125, 0.125], ["Co", "16d", 0.5, 0.5, 0.5]]}}, "values": {"volume_Å3_per_atom": 14.27, "density_g_per_cm3": 11.49, "formation_energy_eV_per_atom": -0.162, "band_gap_eV": 0.0, "magnetic_order": "antiferromagnetic", "net_spin_moment_μB_per_formula_unit": 0.0, "largest_atomic_spin_moment_μB": 1.97}, "measured": ["The calculation began from the structure of COD 1524140 (Buschow et al., Journal of the Less-Common Metals 59, 61, 1978)."], "notes_on_the_results": {"notes": ["Relaxed HfCo₂: space group R3m, 6 atoms in the primitive cell, 14.27 Å³ per atom, 11.49 g/cm³", "The crystal began in space group Fd-3m with 6 atoms in the primitive cell, and lost some of that symmetry.", "Neighbours: Hf1 has 12 Co (6 at 2.79, 3 at 2.84 and 3 at 3.23 Å) and 4 Hf (1 at 3.02 and 3 at 3.06 Å). Hf2 has 12 Co (3 at 2.81, 6 at 2.83 and 3 at 3.17 Å) and 4 Hf (1 at 3.02 and 3 at 3.06 Å). Co1 has 6 Co (3 at 2.58 and 3 at 2.60 Å) and 6 Hf (3 at 2.81 and 3 at 2.84 Å) [icosahedron]. Co2 has 6 Co at 2.35 to 2.60 Å and 6 Hf at 2.79 to 3.23 Å [icosahedron].", "Formation energy: −0.162 eV per atom, from hcp Hf (space group P6_3/mmc) and ferromagnetic fcc Co (space group Fm-3m; HSEsol puts this form 172 meV per atom lower than hcp Co).", "Magnetism: antiferromagnetic, with no net moment. Spins are parallel out to 2.39 Å, and opposed in all of the Co1–Co2 pairs at 2.58 Å and in none at 2.60 Å. The spins form (001) layers 2.2 Å apart, two up and two down. The moments within atomic spheres, whose radii are about 0.4 of each atom's shortest bond and so grow with it, are Hf1 ±0.28, Co2 ±1.97, Co1 ±1.81 μB. r²SCAN searched the magnetic orders from six collinear starts, and its best with opposed spins was then relaxed in HSEsol, as were parallel spins. In HSEsol it lies 1.3 meV per Co below them, give or take 30 on these k-meshes, which is too little to rank them. In r²SCAN itself, the best order with opposed spins lies 70 meV per Co above parallel spins.", "r²SCAN had relaxed the crystal to 13.63 Å³ per atom.", "Band gap (HSEsol): none, so it is a metal."]}, "run_times": {"this_calculation": ["r²SCAN single point, 14 runs: from 4 s (6 atoms, 7×7×7 k-mesh, light settings) to 33 s (12 atoms, 256 k-points, spin-polarised, light settings) on 4 vCPUs (AMD EPYC), summing to 3.4 min.", "r²SCAN single point, 2 runs (12 atoms, spin-polarised): 18 s (500 k-points) and 77 s (578 k-points) on 16 vCPUs (AMD EPYC).", "r²SCAN relaxation (6 atoms, 8×8×8 k-mesh, spin-polarised, 5 steps): 13 s on 4 vCPUs (AMD EPYC).", "r²SCAN relaxation, 3 runs (spin-polarised): from 9 s (6 atoms, 8×8×8 k-mesh, 2 steps) to 32 s (12 atoms, 256 k-points, 8 steps) on 16 vCPUs, summing to 69 s.", "HSEsol single point, 4 runs (6 atoms, 6×6×6 k-mesh, spin-polarised): 61 s to 2.1 min each on 16 vCPUs (AMD EPYC), summing to 5.9 min.", "HSEsol single point, 2 runs (12 atoms, 108 k-points, spin-polarised): 4.2 to 15 min each on 32 vCPUs (AMD EPYC).", "HSEsol relaxation (6 atoms, 6×6×6 k-mesh, spin-polarised, 3 steps): 2.1 min on 16 vCPUs (AMD EPYC).", "HSEsol relaxation, 2 runs (12 atoms, spin-polarised): 14 min (81 k-points, 4 steps) and 31 min (108 k-points, 7 steps) on 32 vCPUs.", "HSEsol relaxation, with its SCF unconverged (12 atoms, 108 k-points, spin-polarised): 38 s on 32 vCPUs (AMD EPYC).", "Together these used 37 vCPU-hours."]}}